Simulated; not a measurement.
{"formula": "Hf6C3O2N", "space_group": "C2/m", "property": "plasma frequency and Fermi velocity", "method": {"name": "r²SCAN", "program": "The DFT code and BoltzTraP2 26.3.1", "known_error": "In our tests on 28 metals, its plasma frequencies missed the measured ones by 13% in the median and were mostly too high, most of all in the magnets Fe and FeSn, at 1.7 and 2.6 times the measured."}, "notes": ["BoltzTraP2 interpolated the bands from 1233 irreducible k-points. The sums over the Fermi surface are at 300 K, without spin–orbit coupling. The plasma frequency is Drude's, unscreened. All electrons are taken to have one mean free path λ, which isn't calculated. Correlations that make electrons heavier are left out."], "values": {"plasma_frequency_eV": 4.92, "rms_fermi_velocity_1e5_m_per_s": 6.99, "resistivity_times_mean_free_path_1e-16_ohm_m2": 15.1, "lowest_plasma_frequency_eV": 3.72, "highest_plasma_frequency_eV": 5.54, "resistivity_times_mean_free_path_along_best_axis_1e-16_ohm_m2": 12.4, "resistivity_times_mean_free_path_along_worst_axis_1e-16_ohm_m2": 24.1}, "structure": {"cell": {"a": 5.62, "b": 9.741, "c": 5.648, "beta": 109.44}, "sites": [["Hf", "4i", 0.2655, 0, 0.7623], ["Hf", "8j", 0.2498, 0.1613, 0.2322], ["C", "2a", 0, 0, 0], ["C", "4g", 0, 0.3324, 0], ["O", "4h", 0, 0.1665, 0.5], ["N", "2d", 0, 0.5, 0.5]], "relaxed_in": "r²SCAN", "starting_structure": "a calculated one from the Alexandria database"}, "ground_state": {"method": "r²SCAN", "program": "dft", "energy_above_hull_meV_per_atom": 70, "magnetic_order": "none"}, "notes_on_the_results": {"notes": ["The plasma frequency is 5.54 eV along b, 5.31 normal to the bc plane and 3.72 along c, with a root mean square of 4.92. On their own k-mesh, these sums have 0.23 states per eV and atom at the Fermi level.", "The resistivity times λ is 12.4 × 10⁻¹⁶ Ω m² along b, 12.9 at 3° from the normal to the bc plane and 24.1 at 3° from c, with a harmonic mean of 15.1."]}, "run_times": {"this_property": ["r²SCAN single point with band energies, 5 runs (12 atoms, 288 k-points): from 16 s (bands at 159 k-points) to 71 s (bands at 1,233 k-points) on 16 vCPUs (Intel Xeon), summing to 2.8 min.", "BoltzTraP2, band interpolation and Boltzmann transport, 3 runs (12 atoms, 5 bands): from 7 s (159 irreducible k-points) to 12 s (1,233 irreducible k-points) on 4 vCPUs (Intel Xeon), summing to 26 s.", "Together these used 46 vCPU-minutes."]}}